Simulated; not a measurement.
{"material": "amorphous Si₉₁Ti₉ oxide", "family": "silicate glasses and oxynitrides", "design": {"base": "Si", "second": "Ti", "second_percent": 9, "third": null, "third_percent": 0, "fourth": null, "fourth_percent": 0, "nitrogen": 0}, "nominal_atomic_percent": {"O": 66.67, "Si": 30.33, "Ti": 3.0}, "method": "The learned potential PET-MAD-S 1.6 cooled 6 melts of about 99 atoms (starting temperature 4100 to 4400 K) at 91 to 98 K/ps, with its pressure corrected to DFT's, to 45% of their starting temperature, and then to 300 K in a few ps. r²SCAN+rVV10 then relaxed each glass's atoms and volume at 0 K. Springs kept the hot anions from pairing. So fast a quench leaves more disorder than a real glass has, and the composition may really crystallise or unmix. VASP then calculated the cells in r²SCAN+rVV10 at one k-point, without spin. A cell counts as relaxed if no force is over 0.15 eV/Å. A learned potential proposes how the ions follow a strain or a field, and directions in which it slides are pinned. That can leave one cell's modulus a fifth too high. The moduli are Voigt's averages, an upper bound. Neighbours are counted within 1.32 times the cation's usual distance to its three nearest anions, and their means are over the cations. The mean bond length averages each kind of bond's median. The formation energy is from the elements' crystals and molecules, whose runs had their own cutoff and k-meshes, with no correction. The electrons' responses are plain r²SCAN's. The spectrum is of independent electrons on a finer mesh, with the empty bands raised by HSE06's shift. Tauc's line is fitted where α is 30,000 to 100,000 per cm, and no gap is given where it ends well below the cells' lowest transitions. The index is at 633 nm, from ε∞ in a finite field, with that spectrum's dispersion.", "check_against_measurements": {"summary": "Against measurements on dense films and bulk glasses of oxides and oxynitrides, this method's mean error, and its root-mean-square error in a change, were: density 1% low and 5% (45 cases); Young's modulus 18% low and 21% (29 cases); index 1% high and 3% (34 cases); dielectric constant κ 3% low and 37% (76 cases); Tauc gap 13% low and 23% (31 cases, and 1 with no value). Over amorphous materials of all sorts, they were 1% high and 2% for 50 bond lengths, and 1% high and 13% for 53 coordination numbers. No formation energy or thermal conductivity was compared.", "properties": {"density": {"bar": "met", "least_change_taken_as_resolved": "12%"}, "Young's modulus": {"bar": "missed, with an error in a change of 21% (23% among films), against a bar of 11% and 64% for predicting no change", "least_change_taken_as_resolved": "26%"}, "refractive index": {"bar": "missed, with an error in a change of 4.1% among films, against a bar of 3.5% and 19% for predicting no change", "least_change_taken_as_resolved": "7%"}, "dielectric constant κ": {"bar": "missed, with an error in a change of 37% (45% among films), against a bar of 15% and 90% for predicting no change", "least_change_taken_as_resolved": "57%"}, "Tauc gap": {"bar": "missed, with an error in a change of 23%, against a bar of 9% and 39% for predicting no change", "least_change_taken_as_resolved": "26%"}, "mean bond length": {"bar": "missed, with an error in a change of 2.7% among films, against a bar of 2% and 22% for predicting no change", "least_change_taken_as_resolved": "4%"}, "mean coordination number": {"bar": "missed, with an error in a change of 13% (15% among films), against a bar of 10% and 69% for predicting no change", "least_change_taken_as_resolved": "17%"}}}, "density_g_per_cm3": {"mean": 2.342, "standard_error": 0.026, "cells": 6}, "youngs_modulus_gpa": {"mean": 63.129, "standard_error": 3.173, "cells": 6}, "refractive_index": {"mean": 1.529, "standard_error": 0.004, "cells": 4}, "static_dielectric_constant": {"mean": 4.325, "standard_error": 0.036, "cells": 4}, "mean_coordination": {"mean": 4.025, "standard_error": 0.012, "cells": 6}, "mean_bond_length_angstrom": {"mean": 1.64, "standard_error": 0.001, "cells": 6}, "formation_energy_ev_per_atom": {"mean": -2.985, "standard_error": 0.008, "cells": 6}, "reuss_lower_bound_on_youngs_modulus_gpa": 54.906, "neighbours": {"O": {"Si": {"number": 1.818, "median_distance_angstrom": 1.621}, "Ti": {"number": 0.194, "median_distance_angstrom": 1.818}}, "Si": {"O": {"number": 4.0, "median_distance_angstrom": 1.621}}, "Ti": {"O": {"number": 4.278, "median_distance_angstrom": 1.818}}}, "spectrum": {"note": "Near and below the gap it includes the defect states that so fast a quench leaves.", "photon_energy_ev": [3.9, 4.4, 4.9, 5.4, 5.9, 6.4, 6.9, 7.4, 7.9], "epsilon_2": [0.0, 0.0, 0.0, 0.054, 0.305, 0.496, 0.587, 0.62, 0.633]}, "notes_on_the_results": {"remarks": ["HSE06's highest filled and lowest empty levels at Γ, which may be a defect's, lie 5.30, 5.36, 5.30, 5.58 eV apart in the cells. It puts the six levels on each side of the gap 1.37 eV further apart, on average, than r²SCAN does.", "Tauc's line is fitted to the cells' mean r²SCAN spectrum of independent electrons, raised by that much, where α is 30,000 to 100,000 cm⁻¹. α first reaches 10,000 cm⁻¹ at 5.45 eV and 100,000 cm⁻¹ at 6.45 eV.", "The cells' own indices are 1.522, 1.540, 1.527, 1.526, and those cells' mean density is 2.362 g/cm³."]}, "run_times": ["melt and quench on the learned potential PET-MAD-S 1.6, 6 runs (99 atoms): 2,893 to 7,884 s each on 4 vCPUs (AMD EPYC, Intel Xeon).", "r²SCAN+rVV10 relaxation in VASP, 6 runs (99 atoms): 250 to 621 s each on 16 vCPUs (Intel Xeon).", "r²SCAN response to a field in VASP, 4 runs (99 atoms): 896 to 1,639 s each on 16 vCPUs (AMD EPYC, Intel Xeon).", "r²SCAN response to a field in VASP (again, by damped steps, as the Born charges had missed their sum rule), 2 runs (99 atoms): 1,004 to 1,491 s each on 16 vCPUs (Intel Xeon).", "r²SCAN+rVV10 force constants in VASP, 4 runs (99 atoms): 470 to 742 s each on 16 vCPUs (AMD EPYC, Intel Xeon).", "r²SCAN+rVV10 elastic constants in VASP, 6 runs (99 atoms): 766 to 1,420 s each on 16 vCPUs (AMD EPYC, Intel Xeon).", "HSE06 levels in VASP, 4 runs (99 atoms): 153 to 294 s each on 16 vCPUs (AMD EPYC, Intel Xeon).", "r²SCAN optical spectrum in VASP, 4 runs (99 atoms): 560 to 833 s each on 16 vCPUs (AMD EPYC, Intel Xeon)."]}